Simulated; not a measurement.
{"formula": "TiTaVIr", "space_group": "Pmmm", "property": "magnetic ground state among collinear orders", "method": {"name": "r²SCAN", "program": "dft", "known_error": "On metals of V to Ni other than oxides and halides in our tests, it told rightly whether a magnet has a net moment or is an antiferromagnet in 82 of 96, made strong magnets' net moments 14% too large on average, and gave moments to 13 of 22 that have no magnetic order. Its competing phases and elements may have used any of our builds. Put on one zero, their energies agreed within 0.13 meV per atom in nine of ten, but about one magnetic run in fifty ended in another state."}, "notes": ["The moments are spins alone, and a site's is that within a sphere whose radius is about 0.4 of its atom's shortest bond.", "The values with spin–orbit coupling rest on a further run, with no atom moved and the spins started along c. All the others leave it out.", "Plain r²SCAN's moments in the antiferromagnetic metals that we tested were about right where the measured ones are large, but 1 to 2 μB too high where those are about 2 μB or less. Plain r²SCAN also gives moments, small or large, to many metals that have no magnetic order."], "caution": "Some of these results are doubtful; see the notes after them.", "structure": {"cell": {"a": 3.083, "b": 4.348, "c": 4.553}, "sites": [["Ti", "1a", 0, 0, 0], ["Ta", "1g", 0, 0.5, 0.5], ["V", "1d", 0.5, 0, 0.5], ["Ir", "1f", 0.5, 0.5, 0]], "relaxed_in": "r²SCAN", "starting_structure": "a calculated one from the Alexandria database"}, "values": {"magnetic_order": "antiferromagnetic", "kind_of_order_is_decided_in_this_method": true, "net_moment_μB_per_formula_unit": 0.0, "site_moments_μB": {"Ti": [0.04, -0.04, 0.0], "V": [0.56, -0.56]}, "with_spin_orbit": {"sizes_of_spin_moments_μB": {"V": 0.54}}, "without_it_on_the_same_k_points": {"sizes_of_spin_moments_μB": {"V": 0.53}}, "list_of_orders": [{"order": "the ground state's order (spins opposed in half of the V–V pairs at 3.09 Å and all at 4.35 Å)", "energy_meV_per_magnetic_atom": -7.7}, {"order": "parallel spins (0.8 μB on V)", "energy_meV_per_magnetic_atom": 0}, {"order": "spins opposed in none of the V–V pairs at 3.09 Å and all at 4.35 Å (0.3 μB on V)", "energy_meV_per_magnetic_atom": 0.2}, {"order": "spins opposed in all of the V–V pairs at 3.09 Å and all at 4.35 Å (0.2 μB on V)", "energy_meV_per_magnetic_atom": 3.9}]}, "ground_state": {"method": "r²SCAN", "program": "dft", "energy_above_hull_meV_per_atom": 81}, "notes_on_the_results": {"notes": ["By their coarse meshes of k-points, the list's energies can be several meV off.", "Spins are opposed in half of the V–V pairs at 3.08 Å and in all at 4.35 Å. The spins form (120) layers 1.8 Å apart, two up and two down.", "This is the lowest state found from ten collinear starts. The list's distances and energies, per V, are from rougher runs with fewer k-points, on the structure relaxed from parallel spins. With the two compared states relaxed and with the full k-points, this state lies 6.3 meV per V below parallel spins. The list leaves out the state without moments, which lies at +4.1."]}}